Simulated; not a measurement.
{"material": "amorphous Mg₀.₉Sm₀.₁O₁.₀₅ on Si₃Ge", "family": "amorphous insulators on silicon, germanium and other cubic channels", "design": {"channel": "Si3Ge", "host": "Mg", "guest": "Sm", "share": 0.1, "nitrogen": 0}, "what": "one periodic stack of amorphous Mg₀.₉Sm₀.₁O₁.₀₅ and Si₃Ge(001), with two interfaces", "formula": "Mg59Sm6Ge24O84Si64", "method": "A stack is periodic, with two abrupt interfaces on Si₃Ge(001), and has no native oxide, interlayer, hydrogen or fixed charge. The insulator has just enough extra anions to take the electrons of the faces' cut bonds. The channel is an unstrained, ordered cell of eight atoms, and not a random alloy. The insulator was melted and quenched between the faces by the learned potential PET-MAD, with every mass set to 25 u, under restraints that keep the channel whole, its back bonds free of anions, the anions apart and the film unpolarised. Then r²SCAN relaxed it for up to about eight steps at one k-point, with the channel's inner planes held, and lined up the two sides by the potentials at their atoms. The insulator's edges are medians over 6 cells of the glass alone, which PET-MAD quenched and r²SCAN relaxed. They are from PBE0 with 1/ε∞ of exact exchange, in one snapshot of PET-MAD's zero-point and 300 K vibrations. The channel's edges are HSE06's at r²SCAN's lattice, with the valence edge raised as spin–orbit coupling raises r²SCAN's. The code is our DFT code, but for the channel's lattice and spin–orbit shift and the glass's ε∞, which are VASP's.", "check_against_measurements": {"summary": "This method failed its check, against internal photoemission from one group on 12 channels and photoemission from seven groups on silicon. Between channels, a change in the insulator's conduction edge over the channel's valence edge was 0.68 eV off (root mean square), where 0.5 was allowed and predicting no change gives 0.70. A change of insulator was 0.69 eV off for electrons, against 0.64, and 0.87 for holes, against 0.92. Without silica, both were about twice as far off as predicting no change. Against internal photoemission, the conduction edges of insulators other than silica lay 0.5 eV too low on silicon, on average, and 0.5 eV too high on germanium. Barriers for holes were 0.7 eV too high on average, and Al₂O₃'s and HfO₂'s on silicon 0.9 to 2.3 eV too high. Nine of the alloy channels weren't compared, SiGe among them. The channel's gap, which the barrier for electrons subtracts, is unchecked, as are the density, the permittivity and the bonds.", "properties": {}}, "known_limit": "Where our DFT code holds a lanthanide's 4f shell in the core, it uses pslibrary's PAW files with an added f projector. That projector was set by agreement with VASP, so a repeat in VASP isn't wholly independent.", "caveats": ["The potential feels no long-range field, and it sets where the ions near the interface end up, and so the interface's dipole. Melting eight pairs again in r²SCAN moved their mean barriers by up to 0.7 eV, and the standard errors leave that out.", "A stack has a gap if r²SCAN gives it over 0.3 eV at its one k-point. The others are averaged in, and the mean is unsound if they are the majority.", "The learned potential treated Sm as Y. DFT has Sm with its 4f shell in the core, so the edges leave out any 4f levels.", "By our own rule, a cell is partly crystallised if its cations' strongest Bragg peak is over half a perfect crystal's. Glassy ones have 0.15 to 0.4 of it, and some lie between.", "The hybrid's gaps of these glasses can miss those of real films by about 2 eV either way. Silica's is 9.9 eV against a measured 8.9 (Afanas'ev and Stesmans, 2000)."], "against_photoemission": "This very pair wasn't compared. In the check's MgO on Si, the insulator's conduction edge over the channel's valence edge is 0.80 eV below one group's measured value, and the barrier for holes is 0.31 eV above what follows from that group's gap of the insulator. This design may miss by another amount.", "this_stack": {"electron_barrier_ev": 1.487, "hole_barrier_ev": 3.247, "r2scan_gap_at_one_k_point_ev": 1.084}, "mean_of_all_stacks": {"electron_barrier_ev": 1.698, "hole_barrier_ev": 3.036, "percent_with_a_gap": 100.0}, "partly_crystallised": false, "strongest_bragg_peak_of_the_cations": 0.273, "mean_atom_of_the_channel_faces": {"bonds_to_insulator_anions": 2.062, "bonds_to_insulator_cations": 0.25, "bonds_along_the_face": 0.0, "share_with_under_four_bonds": 0.0}, "largest_force_left_ev_angstrom": 0.111, "quench_ps": 14.1, "structure_from_learned_potential": {"lattice_angstrom": [[10.99, 0.0, 0.0], [0.0, 10.99, 0.0], [0.0, 0.0, 30.512]], "sites_fractional": [["Si", 0.0313, 0.0371, 0.4514], ["Si", 0.2456, 0.2614, 0.4572], ["Si", 0.9768, 0.4853, 0.4487], ["Si", 0.2622, 0.7747, 0.4487], ["Si", 0.4708, 0.9798, 0.4479], ["Si", 0.7782, 0.2768, 0.4503], ["Si", 0.4829, 0.472, 0.4565], ["Si", 0.754, 0.7588, 0.4644], ["Ge", 0.1254, 0.378, 0.4068], ["Si", 0.3716, 0.1359, 0.4086], ["Ge", 0.1173, 0.8786, 0.4054], ["Si", 0.381, 0.6246, 0.4112], ["Ge", 0.6244, 0.375, 0.4079], ["Si", 0.883, 0.1331, 0.4067], ["Ge", 0.6323, 0.8754, 0.4109], ["Si", 0.8609, 0.629, 0.4098], ["Si", 0.003, 0.2531, 0.36], ["Ge", 0.2517, 0.0048, 0.3606], ["Si", 0.9927, 0.7472, 0.3623], ["Ge", 0.2544, 0.5055, 0.362], ["Si", 0.5005, 0.2489, 0.3615], ["Ge", 0.7535, 0.0037, 0.3624], ["Si", 0.504, 0.7486, 0.3633], ["Ge", 0.7479, 0.5023, 0.3608], ["Si", 0.1236, 0.1264, 0.3152], ["Si", 0.3764, 0.3736, 0.3152], ["Si", 0.1236, 0.6264, 0.3152], ["Si", 0.3764, 0.8736, 0.3152], ["Si", 0.6236, 0.1264, 0.3152], ["Si", 0.8764, 0.3736, 0.3152], ["Si", 0.6236, 0.6264, 0.3152], ["Si", 0.8764, 0.8736, 0.3152], ["Si", 0.9986, 0.0014, 0.2711], ["Si", 0.2514, 0.2486, 0.2711], ["Si", 0.9986, 0.5014, 0.2711], ["Si", 0.2514, 0.7486, 0.2711], ["Si", 0.4986, 0.0014, 0.2711], ["Si", 0.7514, 0.2486, 0.2711], ["Si", 0.4986, 0.5014, 0.2711], ["Si", 0.7514, 0.7486, 0.2711], ["Ge", 0.1236, 0.3736, 0.2261], ["Si", 0.3764, 0.1264, 0.2261], ["Ge", 0.1236, 0.8736, 0.2261], ["Si", 0.3764, 0.6264, 0.2261], ["Ge", 0.6236, 0.3736, 0.2261], ["Si", 0.8764, 0.1264, 0.2261], ["Ge", 0.6236, 0.8736, 0.2261], ["Si", 0.8764, 0.6264, 0.2261], ["Si", 0.9986, 0.2486, 0.1801], ["Ge", 0.2514, 0.0014, 0.1801], ["Si", 0.9986, 0.7486, 0.1801], ["Ge", 0.2514, 0.5014, 0.1801], ["Si", 0.4986, 0.2486, 0.1801], ["Ge", 0.7514, 0.0014, 0.1801], ["Si", 0.4986, 0.7486, 0.1801], ["Ge", 0.7514, 0.5014, 0.1801], ["Si", 0.1236, 0.1264, 0.1351], ["Si", 0.3764, 0.3736, 0.1351], ["Si", 0.1236, 0.6264, 0.1351], ["Si", 0.3764, 0.8736, 0.1351], ["Si", 0.6236, 0.1264, 0.1351], ["Si", 0.8764, 0.3736, 0.1351], ["Si", 0.6236, 0.6264, 0.1351], ["Si", 0.8764, 0.8736, 0.1351], ["Si", 0.0052, 0.9941, 0.0912], ["Si", 0.247, 0.2569, 0.0914], ["Si", 0.9936, 0.5066, 0.0882], ["Si", 0.2494, 0.7531, 0.092], ["Si", 0.5005, 0.9992, 0.0919], ["Si", 0.7544, 0.2509, 0.0907], ["Si", 0.5028, 0.4962, 0.0914], ["Si", 0.753, 0.7498, 0.0887], ["Ge", 0.1184, 0.3774, 0.0441], ["Si", 0.3874, 0.1398, 0.0513], ["Ge", 0.1183, 0.8612, 0.0426], ["Si", 0.3732, 0.6222, 0.0512], ["Ge", 0.6371, 0.3834, 0.044], ["Si", 0.8856, 0.126, 0.049], ["Ge", 0.6171, 0.8693, 0.0446], ["Si", 0.8875, 0.6449, 0.0387], ["Si", 0.0121, 0.2296, 0.9988], ["Ge", 0.2426, 0.0303, 0.0088], ["Si", 0.0189, 0.7227, 0.9752], ["Ge", 0.2506, 0.5106, 0.9999], ["Si", 0.5305, 0.2349, 0.0044], ["Ge", 0.7466, 0.0115, 0.0039], ["Si", 0.498, 0.727, 0.0025], ["Ge", 0.7346, 0.5359, 0.9916], ["O", 0.9316, 0.274, 0.9588], ["O", 0.1224, 0.9751, 0.7772], ["Mg", 0.8635, 0.607, 0.8881], ["O", 0.695, 0.2607, 0.8914], ["Mg", 0.7677, 0.955, 0.7213], ["O", 0.3786, 0.1261, 0.6439], ["O", 0.7329, 0.2381, 0.4992], ["O", 0.787, 0.9827, 0.9484], ["O", 0.3097, 0.5142, 0.5488], ["O", 0.7937, 0.4687, 0.5715], ["O", 0.5158, 0.7787, 0.8835], ["O", 0.656, 0.727, 0.5036], ["Mg", 0.7536, 0.3873, 0.6341], ["O", 0.1172, 0.1859, 0.6477], ["O", 0.9049, 0.5539, 0.7284], ["O", 0.3548, 0.0022, 0.8183], ["O", 0.9739, 0.4774, 0.8939], ["O", 0.5349, 0.4919, 0.5066], ["Mg", 0.6122, 0.1362, 0.5238], ["O", 0.0762, 0.0206, 0.8793], ["Mg", 0.3197, 0.2187, 0.9344], ["Mg", 0.1756, 0.9142, 0.8374], ["O", 0.3922, 0.8464, 0.5625], ["Mg", 0.2543, 0.4957, 0.6113], ["O", 0.3114, 0.0312, 0.9535], ["O", 0.5577, 0.8482, 0.7865], ["Mg", 0.5182, 0.7742, 0.7257], ["Mg", 0.2793, 0.3726, 0.8631], ["O", 0.468, 0.2055, 0.5524], ["Mg", 0.1618, 0.654, 0.8478], ["Mg", 0.9475, 0.9391, 0.7966], ["Mg", 0.2042, 0.847, 0.553], ["O", 0.3536, 0.6517, 0.6259], ["O", 0.683, 0.7753, 0.6973], ["Mg", 0.3947, 0.3628, 0.5321], ["O", 0.1149, 0.6078, 0.976], ["O", 0.9191, 0.2757, 0.8466], ["Mg", 0.651, 0.8939, 0.8717], ["O", 0.0559, 0.7415, 0.5687], ["Mg", 0.0993, 0.1442, 0.5306], ["Sm", 0.7649, 0.1736, 0.8181], ["Mg", 0.4014, 0.6594, 0.5583], ["Mg", 0.5465, 0.3598, 0.9035], ["Mg", 0.478, 0.5431, 0.8186], ["Mg", 0.6209, 0.6457, 0.9087], ["O", 0.7675, 0.2972, 0.7492], ["O", 0.5054, 0.0105, 0.4989], ["Mg", 0.6391, 0.2242, 0.7054], ["O", 0.6591, 0.2264, 0.6361], ["O", 0.5109, 0.5268, 0.8816], ["O", 0.0384, 0.7887, 0.8398], ["Mg", 0.2798, 0.6369, 0.6838], ["Mg", 0.7281, 0.0485, 0.6169], ["O", 0.0661, 0.8535, 0.9559], ["Mg", 0.0717, 0.2026, 0.8731], ["Mg", 0.1827, 0.3759, 0.7802], ["O", 0.0315, 0.5459, 0.4937], ["Mg", 0.4266, 0.9038, 0.9217], ["Mg", 0.6637, 0.5757, 0.5419], ["Mg", 0.4454, 0.2805, 0.7733], ["O", 0.2113, 0.0286, 0.5617], ["O", 0.4092, 0.2643, 0.88], ["O", 0.8638, 0.689, 0.6329], ["Mg", 0.6763, 0.1124, 0.9229], ["Mg", 0.9446, 0.5791, 0.5894], ["O", 0.3759, 0.3682, 0.4649], ["O", 0.6967, 0.0048, 0.5508], ["O", 0.7427, 0.5022, 0.9341], ["O", 0.1754, 0.2994, 0.9137], ["O", 0.0826, 0.4641, 0.5878], ["Mg", 0.5788, 0.8684, 0.5433], ["O", 0.4038, 0.3929, 0.6252], ["Mg", 0.1199, 0.4651, 0.9265], ["Mg", 0.2285, 0.1152, 0.7904], ["Sm", 0.1966, 0.9, 0.7154], ["Mg", 0.4964, 0.0271, 0.7697], ["Mg", 0.2234, 0.0602, 0.6245], ["Mg", 0.9961, 0.6652, 0.7693], ["Mg", 0.03, 0.3148, 0.6154], ["Mg", 0.2809, 0.6028, 0.7689], ["O", 0.7526, 0.7424, 0.8734], ["O", 0.6551, 0.5105, 0.6691], ["O", 0.8723, 0.8055, 0.4922], ["Mg", 0.4395, 0.8104, 0.6254], ["O", 0.2147, 0.2898, 0.5116], ["O", 0.5755, 0.6716, 0.5889], ["O", 0.9926, 0.0145, 0.5021], ["O", 0.2005, 0.4782, 0.6748], ["O", 0.3432, 0.6766, 0.8211], ["O", 0.4178, 0.6213, 0.7234], ["O", 0.3891, 0.8709, 0.6891], ["Mg", 0.8483, 0.3478, 0.9078], ["O", 0.8461, 0.0698, 0.6743], ["O", 0.3656, 0.8782, 0.4572], ["O", 0.6317, 0.1324, 0.9874], ["O", 0.7988, 0.9857, 0.8507], ["O", 0.1795, 0.2559, 0.8246], ["O", 0.9667, 0.2152, 0.5679], ["O", 0.8631, 0.0696, 0.7658], ["Mg", 0.8541, 0.3253, 0.5374], ["Mg", 0.0322, 0.4583, 0.6977], ["O", 0.4928, 0.3288, 0.7149], ["Mg", 0.4627, 0.1189, 0.8538], ["O", 0.8819, 0.945, 0.6002], ["O", 0.9108, 0.7048, 0.9397], ["O", 0.8837, 0.3775, 0.4699], ["Mg", 0.7026, 0.7816, 0.6309], ["Sm", 0.2913, 0.2839, 0.6856], ["O", 0.1133, 0.5365, 0.798], ["Mg", 0.0268, 0.7216, 0.5059], ["Mg", 0.3715, 0.6605, 0.8932], ["Mg", 0.7907, 0.6282, 0.6879], ["O", 0.8716, 0.807, 0.7636], ["O", 0.0978, 0.3131, 0.7311], ["O", 0.4106, 0.7751, 0.9649], ["Mg", 0.7854, 0.4667, 0.7672], ["O", 0.4668, 0.2952, 0.9627], ["Sm", 0.9198, 0.8857, 0.8985], ["O", 0.1244, 0.1346, 0.9889], ["Sm", 0.9281, 0.2079, 0.7177], ["O", 0.2382, 0.5422, 0.8882], ["O", 0.5459, 0.0194, 0.8967], ["O", 0.6065, 0.6441, 0.9787], ["Sm", 0.7292, 0.7197, 0.7995], ["O", 0.1692, 0.712, 0.73], ["O", 0.1121, 0.9287, 0.6507], ["O", 0.6035, 0.0486, 0.7181], ["O", 0.2795, 0.8398, 0.8849], ["Mg", 0.5083, 0.5418, 0.6321], ["Mg", 0.5442, 0.4958, 0.7218], ["O", 0.3545, 0.4284, 0.793], ["O", 0.9144, 0.3611, 0.6612], ["O", 0.6243, 0.5525, 0.7767], ["Mg", 0.9804, 0.0647, 0.6313], ["Mg", 0.9869, 0.817, 0.6203], ["Mg", 0.3809, 0.0447, 0.5451], ["Mg", 0.181, 0.9442, 0.9231], ["Mg", 0.493, 0.0124, 0.6712], ["Mg", 0.4911, 0.2428, 0.6146], ["O", 0.3342, 0.1571, 0.743], ["O", 0.5865, 0.9211, 0.6251], ["O", 0.8532, 0.5606, 0.818], ["O", 0.1406, 0.1368, 0.4613], ["Mg", 0.9819, 0.4411, 0.8328], ["O", 0.5595, 0.1688, 0.8034], ["Mg", 0.4194, 0.8336, 0.831], ["Mg", 0.1538, 0.4595, 0.5287], ["Mg", 0.8604, 0.9496, 0.5368], ["O", 0.202, 0.7527, 0.4968]]}, "structure_after_r2scan": {"lattice_angstrom": [[10.99, 0.0, 0.0], [0.0, 10.99, 0.0], [0.0, 0.0, 30.512]], "sites_fractional": [["Si", 0.0298, 0.0323, 0.4473], ["Si", 0.2449, 0.2545, 0.4555], ["Si", 0.9704, 0.482, 0.4458], ["Si", 0.2578, 0.7716, 0.4445], ["Si", 0.4698, 0.9728, 0.4444], ["Si", 0.7724, 0.2734, 0.4463], ["Si", 0.4732, 0.4689, 0.4557], ["Si", 0.7528, 0.754, 0.4612], ["Ge", 0.1241, 0.3758, 0.4065], ["Si", 0.3719, 0.1326, 0.4076], ["Ge", 0.1141, 0.8756, 0.4021], ["Si", 0.3767, 0.6206, 0.4098], ["Ge", 0.6183, 0.3759, 0.4069], ["Si", 0.8803, 0.1302, 0.4046], ["Ge", 0.6321, 0.872, 0.4088], ["Si", 0.8575, 0.626, 0.4076], ["Si", 0.0021, 0.2518, 0.3591], ["Ge", 0.2514, 0.004, 0.3595], ["Si", 0.99, 0.7444, 0.3605], ["Ge", 0.2522, 0.5026, 0.3607], ["Si", 0.498, 0.2473, 0.3605], ["Ge", 0.7522, 0.0018, 0.3606], ["Si", 0.502, 0.7453, 0.3624], ["Ge", 0.7452, 0.4994, 0.3593], ["Si", 0.1236, 0.1264, 0.3152], ["Si", 0.3764, 0.3736, 0.3152], ["Si", 0.1236, 0.6264, 0.3152], ["Si", 0.3764, 0.8736, 0.3152], ["Si", 0.6236, 0.1264, 0.3152], ["Si", 0.8764, 0.3736, 0.3152], ["Si", 0.6236, 0.6264, 0.3152], ["Si", 0.8764, 0.8736, 0.3152], ["Si", 0.9986, 0.0014, 0.2711], ["Si", 0.2514, 0.2486, 0.2711], ["Si", 0.9986, 0.5014, 0.2711], ["Si", 0.2514, 0.7486, 0.2711], ["Si", 0.4986, 0.0014, 0.2711], ["Si", 0.7514, 0.2486, 0.2711], ["Si", 0.4986, 0.5014, 0.2711], ["Si", 0.7514, 0.7486, 0.2711], ["Ge", 0.1236, 0.3736, 0.2261], ["Si", 0.3764, 0.1264, 0.2261], ["Ge", 0.1236, 0.8736, 0.2261], ["Si", 0.3764, 0.6264, 0.2261], ["Ge", 0.6236, 0.3736, 0.2261], ["Si", 0.8764, 0.1264, 0.2261], ["Ge", 0.6236, 0.8736, 0.2261], ["Si", 0.8764, 0.6264, 0.2261], ["Si", 0.9986, 0.2486, 0.1801], ["Ge", 0.2514, 0.0014, 0.1801], ["Si", 0.9986, 0.7486, 0.1801], ["Ge", 0.2514, 0.5014, 0.1801], ["Si", 0.4986, 0.2486, 0.1801], ["Ge", 0.7514, 0.0014, 0.1801], ["Si", 0.4986, 0.7486, 0.1801], ["Ge", 0.7514, 0.5014, 0.1801], ["Si", 0.1236, 0.1264, 0.1351], ["Si", 0.3764, 0.3736, 0.1351], ["Si", 0.1236, 0.6264, 0.1351], ["Si", 0.3764, 0.8736, 0.1351], ["Si", 0.6236, 0.1264, 0.1351], ["Si", 0.8764, 0.3736, 0.1351], ["Si", 0.6236, 0.6264, 0.1351], ["Si", 0.8764, 0.8736, 0.1351], ["Si", 0.9993, 0.9976, 0.0902], ["Si", 0.2469, 0.2562, 0.0925], ["Si", 0.9977, 0.4995, 0.089], ["Si", 0.2541, 0.7449, 0.0909], ["Si", 0.5016, 0.9981, 0.0917], ["Si", 0.7538, 0.2503, 0.0903], ["Si", 0.5011, 0.4976, 0.0916], ["Si", 0.754, 0.7494, 0.0888], ["Ge", 0.1251, 0.3753, 0.0439], ["Si", 0.3917, 0.1453, 0.0526], ["Ge", 0.1455, 0.8856, 0.045], ["Si", 0.3709, 0.6142, 0.0485], ["Ge", 0.6327, 0.3818, 0.0442], ["Si", 0.8816, 0.1269, 0.0462], ["Ge", 0.617, 0.8668, 0.0445], ["Si", 0.8864, 0.6332, 0.0411], ["Si", 0.0135, 0.2311, 0.999], ["Ge", 0.2529, 0.0479, 0.0075], ["Si", 0.0205, 0.6954, 0.9828], ["Ge", 0.2628, 0.4923, 0.9952], ["Si", 0.528, 0.2356, 0.0038], ["Ge", 0.7416, 0.0088, 0.0027], ["Si", 0.4995, 0.7247, 0.0031], ["Ge", 0.7302, 0.5306, 0.9944], ["O", 0.9406, 0.2808, 0.9576], ["O", 0.1177, 0.9551, 0.7763], ["Mg", 0.8608, 0.6033, 0.8999], ["O", 0.6884, 0.2539, 0.8904], ["Mg", 0.7564, 0.9364, 0.715], ["O", 0.3735, 0.1093, 0.6381], ["O", 0.7255, 0.2334, 0.4946], ["O", 0.7704, 0.9794, 0.9453], ["O", 0.2962, 0.5123, 0.5408], ["O", 0.7901, 0.4531, 0.5667], ["O", 0.5043, 0.7673, 0.8775], ["O", 0.658, 0.7215, 0.5012], ["Mg", 0.7481, 0.3747, 0.6299], ["O", 0.1087, 0.1621, 0.6434], ["O", 0.8955, 0.532, 0.7209], ["O", 0.3393, 0.9794, 0.8225], ["O", 0.9666, 0.4733, 0.8915], ["O", 0.5239, 0.5007, 0.5053], ["Mg", 0.6062, 0.1296, 0.5186], ["O", 0.0741, 0.005, 0.8861], ["Mg", 0.3176, 0.2072, 0.9304], ["Mg", 0.1697, 0.8988, 0.8414], ["O", 0.3943, 0.8288, 0.556], ["Mg", 0.2482, 0.4883, 0.6034], ["O", 0.3039, 0.0232, 0.9513], ["O", 0.5395, 0.8355, 0.7758], ["Mg", 0.514, 0.7561, 0.7175], ["Mg", 0.2712, 0.3565, 0.8594], ["O", 0.4604, 0.19, 0.5471], ["Mg", 0.1436, 0.6378, 0.8453], ["Mg", 0.9461, 0.9106, 0.7885], ["Mg", 0.2081, 0.8248, 0.5508], ["O", 0.3532, 0.6343, 0.6204], ["O", 0.6786, 0.7676, 0.6879], ["Mg", 0.3854, 0.3542, 0.5353], ["O", 0.1141, 0.5831, 0.9747], ["O", 0.9145, 0.2613, 0.8461], ["Mg", 0.6423, 0.8808, 0.8798], ["O", 0.0585, 0.72, 0.5655], ["Mg", 0.0984, 0.129, 0.5272], ["Sm", 0.755, 0.156, 0.8138], ["Mg", 0.4124, 0.6399, 0.5472], ["Mg", 0.5369, 0.3486, 0.8999], ["Mg", 0.4659, 0.5267, 0.815], ["Mg", 0.6075, 0.6315, 0.9093], ["O", 0.7562, 0.2802, 0.7451], ["O", 0.5057, 0.9972, 0.4956], ["Mg", 0.6288, 0.2116, 0.6997], ["O", 0.6529, 0.2142, 0.6312], ["O", 0.5034, 0.5154, 0.8785], ["O", 0.025, 0.7812, 0.8372], ["Mg", 0.2764, 0.6203, 0.6777], ["Mg", 0.7227, 0.0417, 0.6116], ["O", 0.0923, 0.8281, 0.9891], ["Mg", 0.0683, 0.187, 0.8718], ["Mg", 0.1687, 0.3597, 0.7784], ["O", 0.0205, 0.54, 0.4916], ["Mg", 0.4096, 0.8921, 0.9171], ["Mg", 0.6665, 0.5676, 0.5388], ["Mg", 0.4335, 0.2612, 0.7693], ["O", 0.2079, 0.0093, 0.5573], ["O", 0.4048, 0.251, 0.8753], ["O", 0.8643, 0.6645, 0.6281], ["Mg", 0.6531, 0.1123, 0.9242], ["Mg", 0.9431, 0.5573, 0.5842], ["O", 0.3743, 0.3589, 0.4649], ["O", 0.7002, 0.0062, 0.5457], ["O", 0.7457, 0.4983, 0.9368], ["O", 0.1724, 0.2852, 0.9099], ["O", 0.0766, 0.4391, 0.5814], ["Mg", 0.5814, 0.8664, 0.5413], ["O", 0.404, 0.3816, 0.6086], ["Mg", 0.1133, 0.4475, 0.9244], ["Mg", 0.2249, 0.0912, 0.7891], ["Sm", 0.1977, 0.8849, 0.7116], ["Mg", 0.49, 0.0129, 0.7613], ["Mg", 0.2188, 0.0393, 0.6199], ["Mg", 0.9737, 0.636, 0.7658], ["Mg", 0.0243, 0.2919, 0.6104], ["Mg", 0.2697, 0.5893, 0.7645], ["O", 0.7449, 0.7259, 0.8798], ["O", 0.6455, 0.4923, 0.6659], ["O", 0.8721, 0.8012, 0.4882], ["Mg", 0.4478, 0.7859, 0.6178], ["O", 0.2097, 0.2774, 0.5096], ["O", 0.5767, 0.658, 0.5852], ["O", 0.9912, 0.0057, 0.4977], ["O", 0.1949, 0.4633, 0.6661], ["O", 0.3296, 0.6647, 0.8175], ["O", 0.4099, 0.605, 0.719], ["O", 0.3897, 0.8509, 0.6802], ["Mg", 0.8438, 0.3375, 0.9073], ["O", 0.8387, 0.0504, 0.6678], ["O", 0.3612, 0.8749, 0.4523], ["O", 0.6277, 0.1303, 0.9883], ["O", 0.7761, 0.9568, 0.8444], ["O", 0.1738, 0.2336, 0.8211], ["O", 0.9578, 0.1901, 0.5638], ["O", 0.8555, 0.0451, 0.7611], ["Mg", 0.8494, 0.3081, 0.5341], ["Mg", 0.0272, 0.4444, 0.6906], ["O", 0.4795, 0.3115, 0.7104], ["Mg", 0.453, 0.1007, 0.8506], ["O", 0.8681, 0.911, 0.597], ["O", 0.9423, 0.7196, 0.9389], ["O", 0.8784, 0.3722, 0.4655], ["Mg", 0.7186, 0.7819, 0.6231], ["Sm", 0.2791, 0.2653, 0.6818], ["O", 0.0997, 0.5205, 0.7949], ["Mg", 0.0236, 0.7151, 0.503], ["Mg", 0.3561, 0.6469, 0.8884], ["Mg", 0.7803, 0.6154, 0.6824], ["O", 0.8586, 0.7822, 0.7586], ["O", 0.0997, 0.3012, 0.7255], ["O", 0.4209, 0.7786, 0.9641], ["Mg", 0.7731, 0.4536, 0.7607], ["O", 0.4663, 0.2804, 0.9588], ["Sm", 0.9077, 0.8861, 0.8935], ["O", 0.1202, 0.1296, 0.9872], ["Sm", 0.9231, 0.1909, 0.7126], ["O", 0.2279, 0.524, 0.8832], ["O", 0.5336, 0.0103, 0.8967], ["O", 0.6075, 0.6405, 0.9787], ["Sm", 0.7156, 0.7107, 0.8023], ["O", 0.1649, 0.6929, 0.7237], ["O", 0.1059, 0.9083, 0.6451], ["O", 0.5978, 0.0364, 0.7106], ["O", 0.2541, 0.811, 0.8914], ["Mg", 0.5057, 0.5265, 0.6257], ["Mg", 0.5327, 0.4785, 0.7182], ["O", 0.3429, 0.4113, 0.7888], ["O", 0.9094, 0.3431, 0.6553], ["O", 0.6115, 0.5373, 0.7734], ["Mg", 0.9737, 0.037, 0.6263], ["Mg", 0.9869, 0.7914, 0.6167], ["Mg", 0.3768, 0.0283, 0.5406], ["Mg", 0.1678, 0.9164, 0.9328], ["Mg", 0.4907, 0.9932, 0.6631], ["Mg", 0.4858, 0.2261, 0.6088], ["O", 0.3314, 0.1219, 0.7402], ["O", 0.5851, 0.9098, 0.6149], ["O", 0.8451, 0.5483, 0.8097], ["O", 0.1419, 0.1283, 0.4572], ["Mg", 0.9639, 0.432, 0.8313], ["O", 0.5461, 0.1483, 0.7991], ["Mg", 0.4182, 0.8164, 0.8227], ["Mg", 0.1455, 0.4479, 0.5228], ["Mg", 0.8593, 0.9435, 0.533], ["O", 0.1949, 0.7501, 0.4918]]}, "definitions": "The barrier for holes is the channel's valence edge less the insulator's, and that for electrons is the insulator's conduction edge less the channel's. By our own rule, the glass's valence edge passes over one filled level for every 20 anions, which in oxides usually puts it 0.2 to 0.7 eV under the highest, and with nitrogen can put it further. Its conduction edge passes over up to as many empty levels that are spread over fewer than ten atoms.", "run_times": ["r²SCAN and HSE06 on the channel's crystal in our DFT code (8 atoms): 120 s on 16 vCPUs (Intel Xeon).", "melt, quench and vibrations of the glass with PET-MAD, 6 runs (125 atoms): 2,139 to 2,365 s each on 4 vCPUs (AMD EPYC).", "r²SCAN relaxation of the glass in our DFT code, 6 runs (125 atoms): 99 to 243 s each on 16 vCPUs (AMD EPYC).", "levels of the glass in our DFT code, once with HSE06 and twice with dielectric-dependent PBE0, 6 runs (125 atoms): 297 to 491 s each on 16 vCPUs (AMD EPYC, Intel Xeon).", "melt and quench of the insulator on the channel with PET-MAD, 10 runs (237 atoms): 718 to 1,491 s each on 16 vCPUs (AMD EPYC, Intel Xeon).", "r²SCAN relaxation of the stack in our DFT code, 10 runs (237 atoms): 140 to 295 s each on 16 vCPUs (AMD EPYC)."]}